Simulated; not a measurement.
{"formula": "Sr2Si5N8", "space_group": "Pmn2_1", "property": "band gap under pressure", "method": {"name": "r²SCAN, from cells of slightly less and more volume with the shape and atoms relaxed, at 0 K", "program": "dft", "known_error": "In our tests of r²SCAN on nine mostly stiff crystals without moments, the gap's dE/d ln V was on average 1.0 eV from the measured one and its dE/dP 7 meV per GPa, though a soft crystal's error per GPa can be many times that."}, "notes": ["The remaining notes are on the crystal's structure and ground state.", "The gap in r²SCAN is typically 20 to 30% too narrow, by our tests."], "caution": "Some of these results are doubtful; see the notes after them.", "structure": {"cell": {"a": 5.707, "b": 6.834, "c": 9.331}, "sites": [["Sr", "2a", 0, 0.117, 0], ["Sr", "2a", 0, 0.1285, 0.3682], ["Si", "2a", 0, 0.5801, 0.9071], ["Si", "2a", 0, 0.5982, 0.4663], ["Si", "2a", 0, 0.9453, 0.6907], ["Si", "4b", 0.2482, 0.6672, 0.1854], ["N", "2a", 0, 0.414, 0.5951], ["N", "2a", 0, 0.5746, 0.0965], ["N", "2a", 0, 0.8093, 0.8462], ["N", "2a", 0, 0.8255, 0.5299], ["N", "4b", 0.2473, 0.0872, 0.6964], ["N", "4b", 0.2494, 0.5559, 0.3573]], "relaxed_in": "r²SCAN", "starting_structure": "a calculated one from the Materials Project"}, "values": {"gap_slope_with_pressure_meV_per_GPa": null, "gap_slope_with_log_volume_eV": null, "least_direct_gap_slope_with_log_volume_eV": null, "hydrostatic_bulk_modulus_GPa": 169}, "ground_state": {"method": "r²SCAN", "program": "dft", "energy_above_hull_meV_per_atom": 0, "band_gap_eV": 3.73, "magnetic_order": "none"}, "notes_on_the_results": {"notes": ["With 2% less and more volume (steps of 0.02 in ln V), and the shape and atoms relaxed, the pressure changes by +3.49 and −3.25 GPa, which is a bulk modulus of 169 GPa. Each 1% of volume changes a by 0.33%, b by 0.38% and c by 0.29%.", "The r²SCAN gap changes by +24 meV when squeezed and by −78 meV when stretched. Those make no single slope. The squeezed side alone gives a dE/d ln V of −1.20 eV and the stretched side −3.88, and neither counts as a result.", "The least direct gap changes by −8 meV when squeezed and by −86 meV when stretched. Those make no single slope. The squeezed side alone gives a dE/d ln V of 0.41 eV and the stretched side −4.28, and neither counts as a result."]}, "run_times": {"this_property": ["r²SCAN relaxation in a fixed cell, 6 runs (30 atoms, 120 k-points): from 28 s (3 steps) to 44 s (5 steps) on 16 vCPUs (AMD EPYC), summing to 3.6 min.", "r²SCAN single point with band energies, 3 runs (30 atoms): from 18 s to 31 s (both of those: 36 k-points, bands at 50 k-points) on 16 vCPUs (AMD EPYC), summing to 74 s.", "Together these used 77 vCPU-minutes."]}}